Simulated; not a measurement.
{"formula": "Sr2PtZn4Ga3", "space_group": "P-4m2", "property": "plasma frequency and Fermi velocity", "method": {"name": "r²SCAN", "program": "The DFT code and BoltzTraP2 26.3.1", "known_error": "In our tests on 28 metals, its plasma frequencies missed the measured ones by 13% in the median and were mostly too high, most of all in the magnets Fe and FeSn, at 1.7 and 2.6 times the measured."}, "notes": ["BoltzTraP2 interpolated the bands from 252 irreducible k-points. The sums over the Fermi surface are at 300 K, without spin–orbit coupling. The plasma frequency is Drude's, unscreened. All electrons are taken to have one mean free path λ, which isn't calculated. Correlations that make electrons heavier are left out."], "values": {"plasma_frequency_eV": 4.96, "rms_fermi_velocity_1e5_m_per_s": 7.44, "resistivity_times_mean_free_path_1e-16_ohm_m2": 15.4, "lowest_plasma_frequency_eV": 3.38, "highest_plasma_frequency_eV": 5.58, "resistivity_times_mean_free_path_along_best_axis_1e-16_ohm_m2": 12.2, "resistivity_times_mean_free_path_along_worst_axis_1e-16_ohm_m2": 33.1}, "structure": {"cell": {"a": 4.345, "c": 10.57}, "sites": [["Sr", "2g", 0, 0.5, 0.2469], ["Pt", "1a", 0, 0, 0], ["Zn", "1c", 0.5, 0.5, 0.5], ["Zn", "1d", 0, 0, 0.5], ["Zn", "2g", 0, 0.5, 0.8725], ["Ga", "1b", 0.5, 0.5, 0], ["Ga", "2g", 0, 0.5, 0.631]], "relaxed_in": "r²SCAN", "starting_structure": "a calculated one from the Alexandria database"}, "ground_state": {"method": "r²SCAN", "program": "dft", "energy_above_hull_meV_per_atom": 65, "magnetic_order": "none"}, "notes_on_the_results": {"notes": ["The plasma frequency is 5.58 eV in the ab plane and 3.38 along c, with a root mean square of 4.96. On their own k-mesh, these sums have 0.34 states per eV and atom at the Fermi level.", "The resistivity times λ is 12.2 × 10⁻¹⁶ Ω m² in the ab plane and 33.1 along c, with a harmonic mean of 15.4."]}, "run_times": {"this_property": ["r²SCAN single point with band energies (10 atoms, 256 k-points, bands at 50 k-points): 27 s on 4 vCPUs (AMD EPYC).", "r²SCAN single point with band energies, 4 runs (10 atoms, 256 k-points): from 14 s (bands at 115 k-points) to 29 s (bands at 320 k-points) on 16 vCPUs (AMD EPYC), summing to 88 s.", "BoltzTraP2, band interpolation and Boltzmann transport, 3 runs (10 atoms, 6 bands): from 7 s (50 irreducible k-points) to 9 s (252 irreducible k-points) on 4 vCPUs (AMD EPYC), summing to 23 s.", "Together these used 27 vCPU-minutes."]}}